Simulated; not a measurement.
{"material": "amorphous Hf₀.₆Mg₀.₄O₁.₃₇N₀.₁₅ on 4H-SiC", "family": "amorphous insulators on GaN and silicon carbide", "design": {"channel": "4H-SiC", "host": "Hf", "guest": "Mg", "share": 0.4, "nitrogen": 0.1}, "what": "one periodic stack of amorphous Hf₀.₆Mg₀.₄O₁.₃₇N₀.₁₅ and 4H-SiC(0001), with two interfaces", "formula": "Hf24Mg16C120H24N8O64Si120", "method": "Quenched from the melt with the learned potential PET-MAD, and partly relaxed in r²SCAN with the channel's inner planes held. The barriers use this stack's line-up, HSE06 edges for the channel, and dielectric-dependent PBE0 edges for the vibrating glass. The channel is two mirrored halves, whose backs are capped with hydrogen and face each other across a gap.", "check_against_measurements": {"summary": "Barriers for holes were compared with 18 photoemission values from three groups, mostly of simple oxides on GaN. A change of insulator within one group's values was 0.63 eV off, against 1.03 eV for predicting no change, but among the metal oxides alone it was hardly better than predicting no change. Barriers for electrons failed the same check (1.6 eV off, no better than no change), and oxynitrides, the interface's own dipole and the other properties are unchecked.", "properties": {"barrier for holes": {"bar": "missed, with an error in a change of 0.63 eV, where 0.5 was allowed and predicting no change gives 1.03", "least_change_taken_as_resolved": "0.65 eV"}}, "failed": {"barrier for electrons": "an error in a change of 1.63 eV, against a bar of 0.50 and 1.60 for predicting no change"}}, "known_limit": "Against 12 measured cases on GaN and SiC, ten of this method's conduction edges were within about 0.8 eV, as often high as low. MgO's was about 3 eV too low, and that of an oxide of Al and Ti 1.5 eV too high. So a change in the barrier for electrons between insulators was no better than predicting none.", "caveats": ["By our own rule, a cell is partly crystallised if its cations' strongest Bragg peak is over half a perfect crystal's. Glassy ones have 0.15 to 0.4 of it, and some lie between.", "The hybrid's gaps of these glasses can miss those of real films by about 2 eV either way. Silica's is 9.9 eV against a measured 8.9 (Afanas'ev and Stesmans, 2000), and MgO's barriers on GaN are 2.3 eV for holes and 0.1 for electrons, against a measured 1.2 and 2.8 (Supardan and colleagues, 2019)."], "against_photoemission": "This very pair wasn't compared. In the check's HfO₂ on 4H-SiC, the insulator's conduction edge over the channel's valence edge is 0.23 eV above one group's measured value, and the barrier for holes is 0.57 eV above one group's measured value. Nitrogen moves the valence edge, and this design may miss by another amount.", "quench_ps": 13.8, "partly_crystallised": false, "strongest_bragg_peak_of_the_cations": 0.344, "barriers_ev": {"electrons": 1.107, "holes": 1.179}, "r2scan_gap_at_one_k_point_ev": 2.751, "largest_force_left_ev_angstrom": 0.045, "structure_from_learned_potential": {"lattice_angstrom": [[9.228, 5.328, 0.0], [-9.228, 5.328, 0.0], [0.0, 0.0, 43.504]], "sites_fractional": [["Si", 0.0022, 0.5033, 0.6291], ["Si", 0.1663, 0.8366, 0.63], ["Si", 0.997, 0.0002, 0.6292], ["Si", 0.1693, 0.334, 0.6303], ["Si", 0.3327, 0.6678, 0.6308], ["Si", 0.3392, 0.167, 0.6299], ["Si", 0.4989, 0.4996, 0.6317], ["Si", 0.6644, 0.8367, 0.6308], ["Si", 0.5002, 0.9998, 0.6294], ["Si", 0.6693, 0.3357, 0.6305], ["Si", 0.834, 0.668, 0.6306], ["Si", 0.8353, 0.1705, 0.6288], ["C", 0.1672, 0.6698, 0.6156], ["C", 0.3343, 0.0004, 0.6154], ["C", 0.1689, 0.1665, 0.6166], ["C", 0.3345, 0.5008, 0.6161], ["C", 0.4987, 0.8336, 0.6154], ["C", 0.5027, 0.336, 0.6161], ["C", 0.6662, 0.6676, 0.6171], ["C", 0.8324, 0.0017, 0.615], ["C", 0.6667, 0.1687, 0.6157], ["C", 0.8342, 0.5018, 0.6159], ["C", 0.9985, 0.834, 0.6156], ["C", 0.0037, 0.3366, 0.6155], ["Si", 0.1669, 0.6674, 0.5722], ["Si", 0.3334, 0.9998, 0.5719], ["Si", 0.1672, 0.1667, 0.5723], ["Si", 0.3338, 0.5002, 0.5724], ["Si", 0.4997, 0.8332, 0.5721], ["Si", 0.5006, 0.3341, 0.5723], ["Si", 0.6663, 0.6667, 0.5728], ["Si", 0.8328, 0.9999, 0.5719], ["Si", 0.6664, 0.167, 0.572], ["Si", 0.8332, 0.5003, 0.5721], ["Si", 0.9994, 0.8331, 0.5721], ["Si", 0.001, 0.3341, 0.572], ["C", 0.1667, 0.5, 0.5577], ["C", 0.3333, 0.8333, 0.5577], ["C", 0.1667, 1.0, 0.5577], ["C", 0.3333, 0.3333, 0.5577], ["C", 0.5, 0.6667, 0.5577], ["C", 0.5, 0.1667, 0.5577], ["C", 0.6667, 0.5, 0.5577], ["C", 0.8333, 0.8333, 0.5577], ["C", 0.6667, 1.0, 0.5577], ["C", 0.8333, 0.3333, 0.5577], ["C", 0.0, 0.6667, 0.5577], ["C", 0.0, 0.1667, 0.5577], ["Si", 0.1667, 0.5, 0.5142], ["Si", 0.3333, 0.8333, 0.5142], ["Si", 0.1667, 1.0, 0.5142], ["Si", 0.3333, 0.3333, 0.5142], ["Si", 0.5, 0.6667, 0.5142], ["Si", 0.5, 0.1667, 0.5142], ["Si", 0.6667, 0.5, 0.5142], ["Si", 0.8333, 0.8333, 0.5142], ["Si", 0.6667, 1.0, 0.5142], ["Si", 0.8333, 0.3333, 0.5142], ["Si", 0.0, 0.6667, 0.5142], ["Si", 0.0, 0.1667, 0.5142], ["C", 0.1667, 0.6667, 0.4997], ["C", 0.3333, 0.0, 0.4997], ["C", 0.1667, 0.1667, 0.4997], ["C", 0.3333, 0.5, 0.4997], ["C", 0.5, 0.8333, 0.4997], ["C", 0.5, 0.3333, 0.4997], ["C", 0.6667, 0.6667, 0.4997], ["C", 0.8333, 0.0, 0.4997], ["C", 0.6667, 0.1667, 0.4997], ["C", 0.8333, 0.5, 0.4997], ["C", 0.0, 0.8333, 0.4997], ["C", 0.0, 0.3333, 0.4997], ["Si", 0.1667, 0.6667, 0.4563], ["Si", 0.3333, 0.0, 0.4563], ["Si", 0.1667, 0.1667, 0.4563], ["Si", 0.3333, 0.5, 0.4563], ["Si", 0.5, 0.8333, 0.4563], ["Si", 0.5, 0.3333, 0.4563], ["Si", 0.6667, 0.6667, 0.4563], ["Si", 0.8333, 0.0, 0.4563], ["Si", 0.6667, 0.1667, 0.4563], ["Si", 0.8333, 0.5, 0.4563], ["Si", 0.0, 0.8333, 0.4563], ["Si", 0.0, 0.3333, 0.4563], ["C", 1.0, 0.5, 0.4419], ["C", 0.1667, 0.8333, 0.4419], ["C", 0.0, 0.0, 0.4419], ["C", 0.1667, 0.3333, 0.4419], ["C", 0.3333, 0.6667, 0.4419], ["C", 0.3333, 0.1667, 0.4419], ["C", 0.5, 0.5, 0.4419], ["C", 0.6667, 0.8333, 0.4419], ["C", 0.5, 1.0, 0.4419], ["C", 0.6667, 0.3333, 0.4419], ["C", 0.8333, 0.6667, 0.4419], ["C", 0.8333, 0.1667, 0.4419], ["Si", 1.0, 0.5, 0.3984], ["Si", 0.1667, 0.8333, 0.3984], ["Si", 0.0, 0.0, 0.3984], ["Si", 0.1667, 0.3333, 0.3984], ["Si", 0.3333, 0.6667, 0.3984], ["Si", 0.3333, 0.1667, 0.3984], ["Si", 0.5, 0.5, 0.3984], ["Si", 0.6667, 0.8333, 0.3984], ["Si", 0.5, 1.0, 0.3984], ["Si", 0.6667, 0.3333, 0.3984], ["Si", 0.8333, 0.6667, 0.3984], ["Si", 0.8333, 0.1667, 0.3984], ["C", 0.1667, 0.6667, 0.3839], ["C", 0.3333, 0.0, 0.3839], ["C", 0.1667, 0.1667, 0.3839], ["C", 0.3333, 0.5, 0.3839], ["C", 0.5, 0.8333, 0.3839], ["C", 0.5, 0.3333, 0.3839], ["C", 0.6667, 0.6667, 0.3839], ["C", 0.8333, 0.0, 0.3839], ["C", 0.6667, 0.1667, 0.3839], ["C", 0.8333, 0.5, 0.3839], ["C", 0.0, 0.8333, 0.3839], ["C", 0.0, 0.3333, 0.3839], ["H", 0.1667, 0.6667, 0.3593], ["H", 0.3333, 0.0, 0.3593], ["H", 0.1667, 0.1667, 0.3593], ["H", 0.3333, 0.5, 0.3593], ["H", 0.5, 0.8333, 0.3593], ["H", 0.5, 0.3333, 0.3593], ["H", 0.6667, 0.6667, 0.3593], ["H", 0.8333, 0.0, 0.3593], ["H", 0.6667, 0.1667, 0.3593], ["H", 0.8333, 0.5, 0.3593], ["H", 0.0, 0.8333, 0.3593], ["H", 0.0, 0.3333, 0.3593], ["Si", 0.9991, 0.5042, 0.9989], ["Si", 0.172, 0.8375, 0.9994], ["Si", 0.0009, 0.003, 0.9996], ["Si", 0.1667, 0.3397, 0.0003], ["Si", 0.335, 0.6705, 0.0005], ["Si", 0.3311, 0.1705, 0.9995], ["Si", 0.5015, 0.5034, 0.9998], ["Si", 0.6681, 0.8357, 0.0008], ["Si", 0.5028, 0.01, 0.0028], ["Si", 0.669, 0.3379, 0.9994], ["Si", 0.8345, 0.6692, 0.9993], ["Si", 0.8301, 0.1678, 0.9989], ["C", 0.1677, 0.669, 0.0139], ["C", 0.3329, 0.0051, 0.0149], ["C", 0.1655, 0.1705, 0.0141], ["C", 0.3351, 0.5041, 0.0142], ["C", 0.5013, 0.8382, 0.0143], ["C", 0.5003, 0.3354, 0.0135], ["C", 0.6682, 0.6688, 0.0144], ["C", 0.8348, 0.0029, 0.0141], ["C", 0.6695, 0.1736, 0.0152], ["C", 0.8334, 0.5038, 0.0141], ["C", 0.0022, 0.8359, 0.0129], ["C", 0.9984, 0.3362, 0.0132], ["Si", 0.1666, 0.6668, 0.0577], ["Si", 0.3328, 0.001, 0.0582], ["Si", 0.1663, 0.1672, 0.0578], ["Si", 0.3336, 0.5006, 0.0579], ["Si", 0.5001, 0.8339, 0.0581], ["Si", 0.5001, 0.3335, 0.0576], ["Si", 0.6672, 0.6667, 0.0579], ["Si", 0.8339, 0.0007, 0.0578], ["Si", 0.6676, 0.1684, 0.0583], ["Si", 0.8332, 0.5006, 0.0577], ["Si", 0.0002, 0.8336, 0.0574], ["Si", 0.9994, 0.3338, 0.0574], ["C", 0.1667, 0.5, 0.0722], ["C", 0.3333, 0.8333, 0.0722], ["C", 0.1667, 1.0, 0.0722], ["C", 0.3333, 0.3333, 0.0722], ["C", 0.5, 0.6667, 0.0722], ["C", 0.5, 0.1667, 0.0722], ["C", 0.6667, 0.5, 0.0722], ["C", 0.8333, 0.8333, 0.0722], ["C", 0.6667, 1.0, 0.0722], ["C", 0.8333, 0.3333, 0.0722], ["C", 0.0, 0.6667, 0.0722], ["C", 0.0, 0.1667, 0.0722], ["Si", 0.1667, 0.5, 0.1158], ["Si", 0.3333, 0.8333, 0.1158], ["Si", 0.1667, 1.0, 0.1158], ["Si", 0.3333, 0.3333, 0.1158], ["Si", 0.5, 0.6667, 0.1158], ["Si", 0.5, 0.1667, 0.1158], ["Si", 0.6667, 0.5, 0.1158], ["Si", 0.8333, 0.8333, 0.1158], ["Si", 0.6667, 1.0, 0.1158], ["Si", 0.8333, 0.3333, 0.1158], ["Si", 0.0, 0.6667, 0.1158], ["Si", 0.0, 0.1667, 0.1158], ["C", 0.1667, 0.6667, 0.1302], ["C", 0.3333, 0.0, 0.1302], ["C", 0.1667, 0.1667, 0.1302], ["C", 0.3333, 0.5, 0.1302], ["C", 0.5, 0.8333, 0.1302], ["C", 0.5, 0.3333, 0.1302], ["C", 0.6667, 0.6667, 0.1302], ["C", 0.8333, 0.0, 0.1302], ["C", 0.6667, 0.1667, 0.1302], ["C", 0.8333, 0.5, 0.1302], ["C", 0.0, 0.8333, 0.1302], ["C", 0.0, 0.3333, 0.1302], ["Si", 0.1667, 0.6667, 0.1736], ["Si", 0.3333, 0.0, 0.1736], ["Si", 0.1667, 0.1667, 0.1736], ["Si", 0.3333, 0.5, 0.1736], ["Si", 0.5, 0.8333, 0.1736], ["Si", 0.5, 0.3333, 0.1736], ["Si", 0.6667, 0.6667, 0.1736], ["Si", 0.8333, 0.0, 0.1736], ["Si", 0.6667, 0.1667, 0.1736], ["Si", 0.8333, 0.5, 0.1736], ["Si", 0.0, 0.8333, 0.1736], ["Si", 0.0, 0.3333, 0.1736], ["C", 1.0, 0.5, 0.188], ["C", 0.1667, 0.8333, 0.188], ["C", 0.0, 0.0, 0.188], ["C", 0.1667, 0.3333, 0.188], ["C", 0.3333, 0.6667, 0.188], ["C", 0.3333, 0.1667, 0.188], ["C", 0.5, 0.5, 0.188], ["C", 0.6667, 0.8333, 0.188], ["C", 0.5, 1.0, 0.188], ["C", 0.6667, 0.3333, 0.188], ["C", 0.8333, 0.6667, 0.188], ["C", 0.8333, 0.1667, 0.188], ["Si", 1.0, 0.5, 0.2315], ["Si", 0.1667, 0.8333, 0.2315], ["Si", 0.0, 0.0, 0.2315], ["Si", 0.1667, 0.3333, 0.2315], ["Si", 0.3333, 0.6667, 0.2315], ["Si", 0.3333, 0.1667, 0.2315], ["Si", 0.5, 0.5, 0.2315], ["Si", 0.6667, 0.8333, 0.2315], ["Si", 0.5, 1.0, 0.2315], ["Si", 0.6667, 0.3333, 0.2315], ["Si", 0.8333, 0.6667, 0.2315], ["Si", 0.8333, 0.1667, 0.2315], ["C", 0.1667, 0.6667, 0.246], ["C", 0.3333, 0.0, 0.246], ["C", 0.1667, 0.1667, 0.246], ["C", 0.3333, 0.5, 0.246], ["C", 0.5, 0.8333, 0.246], ["C", 0.5, 0.3333, 0.246], ["C", 0.6667, 0.6667, 0.246], ["C", 0.8333, 0.0, 0.246], ["C", 0.6667, 0.1667, 0.246], ["C", 0.8333, 0.5, 0.246], ["C", 0.0, 0.8333, 0.246], ["C", 0.0, 0.3333, 0.246], ["H", 0.1667, 0.6667, 0.2706], ["H", 0.3333, 0.0, 0.2706], ["H", 0.1667, 0.1667, 0.2706], ["H", 0.3333, 0.5, 0.2706], ["H", 0.5, 0.8333, 0.2706], ["H", 0.5, 0.3333, 0.2706], ["H", 0.6667, 0.6667, 0.2706], ["H", 0.8333, 0.0, 0.2706], ["H", 0.6667, 0.1667, 0.2706], ["H", 0.8333, 0.5, 0.2706], ["H", 0.0, 0.8333, 0.2706], ["H", 0.0, 0.3333, 0.2706], ["O", 0.3444, 0.4276, 0.8402], ["N", 0.6536, 0.4988, 0.9066], ["Hf", 0.4759, 0.4699, 0.8773], ["Hf", 0.3108, 0.2803, 0.7006], ["O", 0.8437, 0.8512, 0.717], ["Hf", 0.1847, 0.6934, 0.8716], ["O", 0.1734, 0.3495, 0.9621], ["Mg", 0.5195, 0.612, 0.8101], ["O", 0.4343, 0.2552, 0.8568], ["O", 0.7681, 0.5151, 0.8475], ["O", 0.4684, 0.2727, 0.725], ["Mg", 0.0677, 0.6157, 0.7575], ["N", 0.1772, 0.2516, 0.7926], ["O", 0.6791, 0.3379, 0.6691], ["O", 0.9559, 0.1667, 0.7289], ["O", 0.9874, 0.5113, 0.9617], ["O", 0.9836, 0.9953, 0.6674], ["O", 0.4957, 0.4934, 0.6703], ["O", 0.5038, 0.0261, 0.9651], ["Hf", 0.1589, 0.4035, 0.8155], ["O", 0.6954, 0.261, 0.7835], ["N", 0.7893, 0.8488, 0.9018], ["O", 0.0529, 0.5213, 0.8429], ["O", 0.0008, 0.5035, 0.6675], ["O", 0.1651, 0.5393, 0.9015], ["Hf", 0.8531, 0.5051, 0.6998], ["O", 0.9563, 0.8968, 0.8434], ["Hf", 0.3532, 0.2689, 0.8111], ["Hf", 0.5914, 0.8248, 0.8764], ["Mg", 0.8171, 0.0005, 0.9379], ["O", 0.6905, 0.7611, 0.7855], ["O", 0.5122, 0.4301, 0.788], ["O", 0.8366, 0.6631, 0.6692], ["Hf", 0.3543, 0.9394, 0.7715], ["O", 0.2595, 0.6721, 0.7291], ["O", 0.7412, 0.2531, 0.8422], ["O", 0.3241, 0.3473, 0.9106], ["Hf", 0.547, 0.1583, 0.7013], ["Hf", 0.6463, 0.3982, 0.7607], ["O", 0.673, 0.8302, 0.9631], ["O", 0.3931, 0.9736, 0.7249], ["Mg", 0.6412, 0.8951, 0.7616], ["Mg", 0.2943, 0.5161, 0.9314], ["O", 0.6052, 0.6603, 0.8528], ["Hf", 0.0492, 0.8899, 0.699], ["Hf", 0.6682, 0.6753, 0.932], ["O", 0.1587, 0.8508, 0.6674], ["N", 0.3221, 0.6657, 0.6698], ["Hf", 0.9397, 0.0377, 0.871], ["Mg", 0.6622, 0.3225, 0.8745], ["Hf", 0.8601, 0.2544, 0.7547], ["Mg", 0.3615, 0.5836, 0.7519], ["Mg", 0.111, 0.8928, 0.8127], ["Mg", 0.4982, 0.3275, 0.9376], ["Hf", 0.8534, 0.4382, 0.8187], ["Hf", 0.641, 0.6744, 0.6971], ["Hf", 0.4447, 0.8222, 0.7017], ["O", 0.5821, 0.9474, 0.9135], ["Mg", 0.0718, 0.1109, 0.7583], ["N", 0.5389, 0.7291, 0.7281], ["Hf", 0.3223, 0.0587, 0.8803], ["O", 0.2731, 0.4208, 0.7234], ["O", 0.1766, 0.777, 0.7854], ["O", 0.9902, 0.4531, 0.7251], ["O", 0.5011, 0.1668, 0.9074], ["O", 0.1926, 0.8449, 0.9619], ["O", 0.8165, 0.3353, 0.9055], ["O", 0.342, 0.6778, 0.9618], ["O", 0.6597, 0.037, 0.7194], ["O", 0.2225, 0.8961, 0.8502], ["O", 0.3208, 0.1796, 0.9614], ["Hf", 0.1559, 0.1878, 0.9341], ["O", 0.0049, 0.0083, 0.9609], ["O", 0.3613, 0.1736, 0.6677], ["O", 0.4991, 0.0019, 0.6675], ["O", 0.142, 0.0385, 0.9003], ["O", 0.8421, 0.1755, 0.6661], ["O", 0.7028, 0.5487, 0.7239], ["O", 0.3297, 0.0793, 0.7965], ["O", 0.6715, 0.3403, 0.9609], ["O", 0.3272, 0.5742, 0.7945], ["O", 0.1662, 0.0868, 0.7188], ["O", 0.2672, 0.8678, 0.9059], ["Mg", 0.6645, 0.1677, 0.9337], ["O", 0.9773, 0.6776, 0.8999], ["Hf", 0.8547, 0.51, 0.9288], ["Mg", 0.9955, 0.3506, 0.8851], ["N", 0.6576, 0.8431, 0.6702], ["O", 0.9907, 0.7061, 0.7235], ["O", 0.8101, 0.0774, 0.7822], ["O", 0.9787, 0.1642, 0.9113], ["O", 0.7277, 0.31, 0.7253], ["Hf", 0.8233, 0.0283, 0.6957], ["Hf", 0.1683, 0.5016, 0.6969], ["Hf", 0.8433, 0.7387, 0.7601], ["O", 0.3905, 0.7617, 0.8629], ["O", 0.5068, 0.5069, 0.962], ["O", 0.9975, 0.4016, 0.7859], ["O", 0.8323, 0.6674, 0.9602], ["N", 0.8381, 0.5557, 0.7791], ["N", 0.9952, 0.9152, 0.7779], ["Hf", 0.3943, 0.8609, 0.9378], ["O", 0.8077, 0.1513, 0.9619], ["Mg", 0.8227, 0.6981, 0.8682], ["O", 0.7458, 0.9779, 0.8473], ["Mg", 0.8517, 0.9366, 0.8073], ["Mg", 0.6794, 0.0905, 0.8145], ["Mg", 0.0757, 0.851, 0.9273], ["O", 0.1777, 0.3357, 0.6686], ["O", 0.4844, 0.6356, 0.9074], ["O", 0.0334, 0.2392, 0.8522], ["O", 0.5172, 0.9341, 0.7893]]}, "structure_after_r2scan": {"lattice_angstrom": [[9.228, 5.328, 0.0], [-9.228, 5.328, 0.0], [0.0, 0.0, 43.504]], "sites_fractional": [["Si", 0.0012, 0.5009, 0.6291], ["Si", 0.1662, 0.8341, 0.6299], ["Si", 0.9968, 0.9974, 0.6293], ["Si", 0.1682, 0.3323, 0.6301], ["Si", 0.3316, 0.6656, 0.6309], ["Si", 0.3385, 0.1654, 0.6297], ["Si", 0.4979, 0.4973, 0.6312], ["Si", 0.6631, 0.8334, 0.6314], ["Si", 0.5005, 0.998, 0.6294], ["Si", 0.6683, 0.3335, 0.6298], ["Si", 0.8341, 0.6656, 0.6306], ["Si", 0.8344, 0.1673, 0.6294], ["C", 0.1663, 0.6675, 0.6155], ["C", 0.3343, 0.9989, 0.6154], ["C", 0.1683, 0.1647, 0.6167], ["C", 0.3335, 0.499, 0.6159], ["C", 0.4984, 0.8318, 0.6155], ["C", 0.5016, 0.3336, 0.6157], ["C", 0.6662, 0.6657, 0.6171], ["C", 0.8319, 0.9991, 0.6154], ["C", 0.6669, 0.1666, 0.6156], ["C", 0.8338, 0.4998, 0.6157], ["C", 0.9986, 0.8321, 0.6154], ["C", 0.0021, 0.334, 0.6157], ["Si", 0.1667, 0.6669, 0.5722], ["Si", 0.3334, 0.9996, 0.572], ["Si", 0.1671, 0.1664, 0.5724], ["Si", 0.3335, 0.5, 0.5725], ["Si", 0.4996, 0.8328, 0.5723], ["Si", 0.5003, 0.3336, 0.5722], ["Si", 0.6665, 0.6666, 0.5729], ["Si", 0.8325, 0.9993, 0.5722], ["Si", 0.6665, 0.1665, 0.5721], ["Si", 0.8333, 0.5001, 0.5721], ["Si", 0.9992, 0.8327, 0.5721], ["Si", 0.0007, 0.3336, 0.5721], ["C", 0.1667, 0.5, 0.5577], ["C", 0.3333, 0.8333, 0.5577], ["C", 0.1667, 1.0, 0.5577], ["C", 0.3333, 0.3333, 0.5577], ["C", 0.5, 0.6667, 0.5577], ["C", 0.5, 0.1667, 0.5577], ["C", 0.6667, 0.5, 0.5577], ["C", 0.8333, 0.8333, 0.5577], ["C", 0.6667, 1.0, 0.5577], ["C", 0.8333, 0.3333, 0.5577], ["C", 0.0, 0.6667, 0.5577], ["C", 0.0, 0.1667, 0.5577], ["Si", 0.1667, 0.5, 0.5142], ["Si", 0.3333, 0.8333, 0.5142], ["Si", 0.1667, 1.0, 0.5142], ["Si", 0.3333, 0.3333, 0.5142], ["Si", 0.5, 0.6667, 0.5142], ["Si", 0.5, 0.1667, 0.5142], ["Si", 0.6667, 0.5, 0.5142], ["Si", 0.8333, 0.8333, 0.5142], ["Si", 0.6667, 1.0, 0.5142], ["Si", 0.8333, 0.3333, 0.5142], ["Si", 0.0, 0.6667, 0.5142], ["Si", 0.0, 0.1667, 0.5142], ["C", 0.1667, 0.6667, 0.4997], ["C", 0.3333, 0.0, 0.4997], ["C", 0.1667, 0.1667, 0.4997], ["C", 0.3333, 0.5, 0.4997], ["C", 0.5, 0.8333, 0.4997], ["C", 0.5, 0.3333, 0.4997], ["C", 0.6667, 0.6667, 0.4997], ["C", 0.8333, 0.0, 0.4997], ["C", 0.6667, 0.1667, 0.4997], ["C", 0.8333, 0.5, 0.4997], ["C", 0.0, 0.8333, 0.4997], ["C", 0.0, 0.3333, 0.4997], ["Si", 0.1667, 0.6667, 0.4563], ["Si", 0.3333, 0.0, 0.4563], ["Si", 0.1667, 0.1667, 0.4563], ["Si", 0.3333, 0.5, 0.4563], ["Si", 0.5, 0.8333, 0.4563], ["Si", 0.5, 0.3333, 0.4563], ["Si", 0.6667, 0.6667, 0.4563], ["Si", 0.8333, 0.0, 0.4563], ["Si", 0.6667, 0.1667, 0.4563], ["Si", 0.8333, 0.5, 0.4563], ["Si", 0.0, 0.8333, 0.4563], ["Si", 0.0, 0.3333, 0.4563], ["C", 1.0, 0.5, 0.4419], ["C", 0.1667, 0.8333, 0.4419], ["C", 0.0, 0.0, 0.4419], ["C", 0.1667, 0.3333, 0.4419], ["C", 0.3333, 0.6667, 0.4419], ["C", 0.3333, 0.1667, 0.4419], ["C", 0.5, 0.5, 0.4419], ["C", 0.6667, 0.8333, 0.4419], ["C", 0.5, 1.0, 0.4419], ["C", 0.6667, 0.3333, 0.4419], ["C", 0.8333, 0.6667, 0.4419], ["C", 0.8333, 0.1667, 0.4419], ["Si", 1.0, 0.5, 0.3984], ["Si", 0.1667, 0.8333, 0.3984], ["Si", 0.0, 0.0, 0.3984], ["Si", 0.1667, 0.3333, 0.3984], ["Si", 0.3333, 0.6667, 0.3984], ["Si", 0.3333, 0.1667, 0.3984], ["Si", 0.5, 0.5, 0.3984], ["Si", 0.6667, 0.8333, 0.3984], ["Si", 0.5, 1.0, 0.3984], ["Si", 0.6667, 0.3333, 0.3984], ["Si", 0.8333, 0.6667, 0.3984], ["Si", 0.8333, 0.1667, 0.3984], ["C", 0.1667, 0.6667, 0.3839], ["C", 0.3333, 0.0, 0.3839], ["C", 0.1667, 0.1667, 0.3839], ["C", 0.3333, 0.5, 0.3839], ["C", 0.5, 0.8333, 0.3839], ["C", 0.5, 0.3333, 0.3839], ["C", 0.6667, 0.6667, 0.3839], ["C", 0.8333, 0.0, 0.3839], ["C", 0.6667, 0.1667, 0.3839], ["C", 0.8333, 0.5, 0.3839], ["C", 0.0, 0.8333, 0.3839], ["C", 0.0, 0.3333, 0.3839], ["H", 0.1667, 0.6667, 0.3593], ["H", 0.3333, 0.0, 0.3593], ["H", 0.1667, 0.1667, 0.3593], ["H", 0.3333, 0.5, 0.3593], ["H", 0.5, 0.8333, 0.3593], ["H", 0.5, 0.3333, 0.3593], ["H", 0.6667, 0.6667, 0.3593], ["H", 0.8333, 0.0, 0.3593], ["H", 0.6667, 0.1667, 0.3593], ["H", 0.8333, 0.5, 0.3593], ["H", 0.0, 0.8333, 0.3593], ["H", 0.0, 0.3333, 0.3593], ["Si", 0.9977, 0.5004, 0.9988], ["Si", 0.171, 0.8341, 0.9993], ["Si", 0.9992, 0.9994, 0.9998], ["Si", 0.165, 0.3352, 1.0], ["Si", 0.3335, 0.6663, 0.0004], ["Si", 0.3297, 0.1665, 0.9997], ["Si", 0.4999, 0.4993, 0.9999], ["Si", 0.6669, 0.8314, 0.0007], ["Si", 0.5013, 0.0057, 0.0027], ["Si", 0.6674, 0.3336, 0.9995], ["Si", 0.8331, 0.6651, 0.9991], ["Si", 0.8285, 0.1632, 0.9989], ["C", 0.1665, 0.6656, 0.0139], ["C", 0.3321, 0.0018, 0.015], ["C", 0.1644, 0.1672, 0.0143], ["C", 0.3335, 0.5003, 0.0141], ["C", 0.5001, 0.8345, 0.0143], ["C", 0.4992, 0.3321, 0.0137], ["C", 0.667, 0.6652, 0.0145], ["C", 0.8331, 0.9991, 0.0143], ["C", 0.6682, 0.1697, 0.0152], ["C", 0.8323, 0.5003, 0.0141], ["C", 0.001, 0.8325, 0.0129], ["C", 0.9972, 0.3326, 0.0132], ["Si", 0.1664, 0.6662, 0.0575], ["Si", 0.3327, 0.0004, 0.0581], ["Si", 0.166, 0.1667, 0.0577], ["Si", 0.3332, 0.5, 0.0578], ["Si", 0.4999, 0.8333, 0.0579], ["Si", 0.4999, 0.3329, 0.0575], ["Si", 0.667, 0.6661, 0.0578], ["Si", 0.8335, 0.0001, 0.0577], ["Si", 0.6674, 0.1678, 0.0581], ["Si", 0.8329, 0.4999, 0.0576], ["Si", 0.0, 0.8329, 0.0573], ["Si", 0.9991, 0.333, 0.0572], ["C", 0.1667, 0.5, 0.0722], ["C", 0.3333, 0.8333, 0.0722], ["C", 0.1667, 1.0, 0.0722], ["C", 0.3333, 0.3333, 0.0722], ["C", 0.5, 0.6667, 0.0722], ["C", 0.5, 0.1667, 0.0722], ["C", 0.6667, 0.5, 0.0722], ["C", 0.8333, 0.8333, 0.0722], ["C", 0.6667, 1.0, 0.0722], ["C", 0.8333, 0.3333, 0.0722], ["C", 0.0, 0.6667, 0.0722], ["C", 0.0, 0.1667, 0.0722], ["Si", 0.1667, 0.5, 0.1158], ["Si", 0.3333, 0.8333, 0.1158], ["Si", 0.1667, 1.0, 0.1158], ["Si", 0.3333, 0.3333, 0.1158], ["Si", 0.5, 0.6667, 0.1158], ["Si", 0.5, 0.1667, 0.1158], ["Si", 0.6667, 0.5, 0.1158], ["Si", 0.8333, 0.8333, 0.1158], ["Si", 0.6667, 1.0, 0.1158], ["Si", 0.8333, 0.3333, 0.1158], ["Si", 0.0, 0.6667, 0.1158], ["Si", 0.0, 0.1667, 0.1158], ["C", 0.1667, 0.6667, 0.1302], ["C", 0.3333, 0.0, 0.1302], ["C", 0.1667, 0.1667, 0.1302], ["C", 0.3333, 0.5, 0.1302], ["C", 0.5, 0.8333, 0.1302], ["C", 0.5, 0.3333, 0.1302], ["C", 0.6667, 0.6667, 0.1302], ["C", 0.8333, 0.0, 0.1302], ["C", 0.6667, 0.1667, 0.1302], ["C", 0.8333, 0.5, 0.1302], ["C", 0.0, 0.8333, 0.1302], ["C", 0.0, 0.3333, 0.1302], ["Si", 0.1667, 0.6667, 0.1736], ["Si", 0.3333, 0.0, 0.1736], ["Si", 0.1667, 0.1667, 0.1736], ["Si", 0.3333, 0.5, 0.1736], ["Si", 0.5, 0.8333, 0.1736], ["Si", 0.5, 0.3333, 0.1736], ["Si", 0.6667, 0.6667, 0.1736], ["Si", 0.8333, 0.0, 0.1736], ["Si", 0.6667, 0.1667, 0.1736], ["Si", 0.8333, 0.5, 0.1736], ["Si", 0.0, 0.8333, 0.1736], ["Si", 0.0, 0.3333, 0.1736], ["C", 1.0, 0.5, 0.188], ["C", 0.1667, 0.8333, 0.188], ["C", 0.0, 0.0, 0.188], ["C", 0.1667, 0.3333, 0.188], ["C", 0.3333, 0.6667, 0.188], ["C", 0.3333, 0.1667, 0.188], ["C", 0.5, 0.5, 0.188], ["C", 0.6667, 0.8333, 0.188], ["C", 0.5, 1.0, 0.188], ["C", 0.6667, 0.3333, 0.188], ["C", 0.8333, 0.6667, 0.188], ["C", 0.8333, 0.1667, 0.188], ["Si", 1.0, 0.5, 0.2315], ["Si", 0.1667, 0.8333, 0.2315], ["Si", 0.0, 0.0, 0.2315], ["Si", 0.1667, 0.3333, 0.2315], ["Si", 0.3333, 0.6667, 0.2315], ["Si", 0.3333, 0.1667, 0.2315], ["Si", 0.5, 0.5, 0.2315], ["Si", 0.6667, 0.8333, 0.2315], ["Si", 0.5, 1.0, 0.2315], ["Si", 0.6667, 0.3333, 0.2315], ["Si", 0.8333, 0.6667, 0.2315], ["Si", 0.8333, 0.1667, 0.2315], ["C", 0.1667, 0.6667, 0.246], ["C", 0.3333, 0.0, 0.246], ["C", 0.1667, 0.1667, 0.246], ["C", 0.3333, 0.5, 0.246], ["C", 0.5, 0.8333, 0.246], ["C", 0.5, 0.3333, 0.246], ["C", 0.6667, 0.6667, 0.246], ["C", 0.8333, 0.0, 0.246], ["C", 0.6667, 0.1667, 0.246], ["C", 0.8333, 0.5, 0.246], ["C", 0.0, 0.8333, 0.246], ["C", 0.0, 0.3333, 0.246], ["H", 0.1667, 0.6667, 0.2706], ["H", 0.3333, 0.0, 0.2706], ["H", 0.1667, 0.1667, 0.2706], ["H", 0.3333, 0.5, 0.2706], ["H", 0.5, 0.8333, 0.2706], ["H", 0.5, 0.3333, 0.2706], ["H", 0.6667, 0.6667, 0.2706], ["H", 0.8333, 0.0, 0.2706], ["H", 0.6667, 0.1667, 0.2706], ["H", 0.8333, 0.5, 0.2706], ["H", 0.0, 0.8333, 0.2706], ["H", 0.0, 0.3333, 0.2706], ["O", 0.3396, 0.4105, 0.8402], ["N", 0.6505, 0.4864, 0.9068], ["Hf", 0.4707, 0.4553, 0.8772], ["Hf", 0.2864, 0.263, 0.7012], ["O", 0.8394, 0.8376, 0.7171], ["Hf", 0.1814, 0.6776, 0.8706], ["O", 0.1708, 0.3406, 0.962], ["Mg", 0.5123, 0.5934, 0.8101], ["O", 0.4311, 0.2397, 0.8572], ["O", 0.7693, 0.5011, 0.8471], ["O", 0.4532, 0.2695, 0.7245], ["Mg", 0.0581, 0.598, 0.7579], ["N", 0.1724, 0.2278, 0.7938], ["O", 0.675, 0.3351, 0.6681], ["O", 0.9648, 0.1595, 0.7285], ["O", 0.9864, 0.5055, 0.9617], ["O", 0.9848, 0.989, 0.6673], ["O", 0.4945, 0.4902, 0.6693], ["O", 0.5023, 0.0187, 0.965], ["Hf", 0.1518, 0.3821, 0.815], ["O", 0.6894, 0.2427, 0.7826], ["N", 0.7872, 0.8377, 0.9018], ["O", 0.0498, 0.5079, 0.8421], ["O", 0.9993, 0.4996, 0.6674], ["O", 0.1626, 0.5258, 0.9009], ["Hf", 0.8457, 0.4894, 0.6998], ["O", 0.9543, 0.883, 0.8436], ["Hf", 0.3517, 0.2507, 0.8114], ["Hf", 0.5866, 0.8096, 0.8761], ["Mg", 0.8152, 0.9915, 0.9378], ["O", 0.6844, 0.7427, 0.7857], ["O", 0.5088, 0.4123, 0.7884], ["O", 0.839, 0.661, 0.6692], ["Hf", 0.3531, 0.9204, 0.771], ["O", 0.2575, 0.666, 0.7291], ["O", 0.7341, 0.2353, 0.8417], ["O", 0.3217, 0.3367, 0.911], ["Hf", 0.525, 0.1588, 0.6988], ["Hf", 0.6393, 0.3793, 0.7603], ["O", 0.6716, 0.8222, 0.9632], ["O", 0.4049, 0.9729, 0.7248], ["Mg", 0.6419, 0.8801, 0.761], ["Mg", 0.2924, 0.5062, 0.9315], ["O", 0.6015, 0.6449, 0.8528], ["Hf", 0.0394, 0.8699, 0.6984], ["Hf", 0.6651, 0.6655, 0.9321], ["O", 0.1595, 0.8456, 0.6672], ["N", 0.321, 0.6624, 0.6699], ["Hf", 0.9342, 0.0223, 0.8708], ["Mg", 0.6608, 0.3106, 0.8741], ["Hf", 0.849, 0.2292, 0.7531], ["Mg", 0.3564, 0.5731, 0.7518], ["Mg", 0.108, 0.8764, 0.8121], ["Mg", 0.4944, 0.3178, 0.9376], ["Hf", 0.8491, 0.4197, 0.818], ["Hf", 0.6373, 0.6619, 0.6969], ["Hf", 0.452, 0.8182, 0.7011], ["O", 0.578, 0.9334, 0.9132], ["Mg", 0.0648, 0.0908, 0.7591], ["N", 0.5331, 0.7124, 0.7277], ["Hf", 0.3203, 0.0434, 0.8804], ["O", 0.2623, 0.4101, 0.7237], ["O", 0.1732, 0.761, 0.7852], ["O", 0.9801, 0.4364, 0.7248], ["O", 0.4958, 0.1511, 0.9083], ["O", 0.193, 0.8405, 0.962], ["O", 0.8129, 0.3231, 0.9056], ["O", 0.3412, 0.6717, 0.9618], ["O", 0.6754, 0.0182, 0.7236], ["O", 0.2207, 0.8836, 0.8498], ["O", 0.3189, 0.1728, 0.9619], ["Hf", 0.1525, 0.1765, 0.9341], ["O", 0.0011, 0.0037, 0.9614], ["O", 0.3601, 0.1712, 0.6679], ["O", 0.5015, 0.0006, 0.6676], ["O", 0.143, 0.0265, 0.9011], ["O", 0.8386, 0.1672, 0.6668], ["O", 0.6983, 0.5344, 0.7236], ["O", 0.3352, 0.0666, 0.795], ["O", 0.669, 0.3329, 0.9611], ["O", 0.3201, 0.5541, 0.7943], ["O", 0.1582, 0.0656, 0.7188], ["O", 0.2642, 0.8514, 0.9054], ["Mg", 0.6617, 0.1586, 0.9341], ["O", 0.9738, 0.6641, 0.8997], ["Hf", 0.851, 0.4982, 0.9287], ["Mg", 0.9924, 0.3351, 0.8857], ["N", 0.653, 0.8357, 0.6709], ["O", 0.9859, 0.6899, 0.7231], ["O", 0.811, 0.0612, 0.7824], ["O", 0.9762, 0.1525, 0.9111], ["O", 0.7113, 0.2886, 0.7238], ["Hf", 0.8269, 0.0197, 0.6959], ["Hf", 0.1659, 0.4996, 0.6971], ["Hf", 0.836, 0.7208, 0.7602], ["O", 0.3871, 0.7465, 0.8618], ["O", 0.5037, 0.4997, 0.9622], ["O", 0.9901, 0.3779, 0.7854], ["O", 0.8296, 0.6593, 0.9602], ["N", 0.8324, 0.5357, 0.778], ["N", 0.9887, 0.8947, 0.778], ["Hf", 0.3927, 0.854, 0.9378], ["O", 0.8055, 0.143, 0.962], ["Mg", 0.8182, 0.6825, 0.8682], ["O", 0.7415, 0.962, 0.8471], ["Mg", 0.8464, 0.9176, 0.8075], ["Mg", 0.6762, 0.0739, 0.8136], ["Mg", 0.0766, 0.837, 0.9264], ["O", 0.1735, 0.332, 0.6683], ["O", 0.482, 0.6237, 0.9071], ["O", 0.0277, 0.2254, 0.8522], ["O", 0.5142, 0.9138, 0.7889]]}, "definitions": "The barrier for holes is the channel's valence edge less the insulator's, and that for electrons is the insulator's conduction edge less the channel's. By our own rule, the glass's valence edge passes over one filled level for every 20 anions, which in oxides usually puts it 0.2 to 0.7 eV under the highest, and with nitrogen can put it further. Its conduction edge passes over up to as many empty levels that are spread over fewer than ten atoms.", "run_times": ["r²SCAN and HSE06 on the channel's crystal (8 atoms): 8 s on 16 vCPUs (Intel Xeon).", "melt, quench and vibrations of the glass with PET-MAD, 6 runs (109 atoms): 982 to 1,093 s each on 4 vCPUs (Intel Xeon).", "r²SCAN relaxation of the glass in the DFT code, 6 runs (109 atoms): 286 to 895 s each on 16 vCPUs (Intel Xeon).", "levels of the glass in the DFT code, once with HSE06 and twice with dielectric-dependent PBE0, 6 runs (109 atoms): 573 to 1,257 s each on 16 vCPUs (Intel Xeon).", "melt and quench of the insulator on the channel with PET-MAD, 10 runs (280 atoms): 1,103 to 1,906 s each on 16 vCPUs (AMD EPYC, Intel Xeon).", "r²SCAN relaxation of the stack in the DFT code, 10 runs (376 atoms): 201 to 757 s each on 16 vCPUs (Intel Xeon)."]}